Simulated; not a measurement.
{"material": "amorphous Nb₀.₈Hf₀.₂O₂.₄ on 4H-SiC", "family": "amorphous insulators on GaN and silicon carbide", "design": {"channel": "4H-SiC", "host": "Nb", "guest": "Hf", "share": 0.2, "nitrogen": 0}, "what": "one periodic stack of amorphous Nb₀.₈Hf₀.₂O₂.₄ and 4H-SiC(0001), with two interfaces", "formula": "Hf5Nb20C120H24O72Si120", "method": "Quenched from the melt with the learned potential PET-MAD, and partly relaxed in r²SCAN with the channel's inner planes held. The barriers use this stack's line-up, HSE06 edges for the channel, and dielectric-dependent PBE0 edges for the vibrating glass. The channel is two mirrored halves, whose backs are capped with hydrogen and face each other across a gap.", "check_against_measurements": {"summary": "Barriers for holes were compared with 18 photoemission values from three groups, mostly of simple oxides on GaN. A change of insulator within one group's values was 0.63 eV off, against 1.03 eV for predicting no change, but among the metal oxides alone it was hardly better than predicting no change. Barriers for electrons failed the same check (1.6 eV off, no better than no change), and oxynitrides, the interface's own dipole and the other properties are unchecked.", "properties": {"barrier for holes": {"bar": "missed, with an error in a change of 0.63 eV, where 0.5 was allowed and predicting no change gives 1.03", "least_change_taken_as_resolved": "0.65 eV"}}, "failed": {"barrier for electrons": "an error in a change of 1.63 eV, against a bar of 0.50 and 1.60 for predicting no change"}}, "known_limit": "Against 12 measured cases on GaN and SiC, ten of this method's conduction edges were within about 0.8 eV, as often high as low. MgO's was about 3 eV too low, and that of an oxide of Al and Ti 1.5 eV too high. So a change in the barrier for electrons between insulators was no better than predicting none.", "caveats": ["By our own rule, a cell is partly crystallised if its cations' strongest Bragg peak is over half a perfect crystal's. Glassy ones have 0.15 to 0.4 of it, and some lie between.", "The hybrid's gaps of these glasses can miss those of real films by about 2 eV either way. Silica's is 9.9 eV against a measured 8.9 (Afanas'ev and Stesmans, 2000), and MgO's barriers on GaN are 2.3 eV for holes and 0.1 for electrons, against a measured 1.2 and 2.8 (Supardan and colleagues, 2019)."], "quench_ps": 13.8, "partly_crystallised": false, "strongest_bragg_peak_of_the_cations": 0.392, "barriers_ev": {"electrons": -0.052, "holes": 2.055}, "r2scan_gap_at_one_k_point_ev": 1.945, "largest_force_left_ev_angstrom": 0.105, "structure_from_learned_potential": {"lattice_angstrom": [[9.228, 5.328, 0.0], [-9.228, 5.328, 0.0], [0.0, 0.0, 46.617]], "sites_fractional": [["Si", 0.0044, 0.5038, 0.5888], ["Si", 0.1688, 0.8336, 0.589], ["Si", 0.0012, 0.0039, 0.5875], ["Si", 0.165, 0.3333, 0.5869], ["Si", 0.3374, 0.6714, 0.5865], ["Si", 0.3278, 0.1661, 0.5883], ["Si", 0.5001, 0.5041, 0.588], ["Si", 0.6674, 0.8387, 0.5879], ["Si", 0.4964, 0.0039, 0.5893], ["Si", 0.6638, 0.337, 0.5881], ["Si", 0.8337, 0.6677, 0.5889], ["Si", 0.8319, 0.1679, 0.5868], ["C", 0.1688, 0.6693, 0.574], ["C", 0.3314, 0.0018, 0.5747], ["C", 0.1662, 0.1682, 0.5733], ["C", 0.3335, 0.5017, 0.5744], ["C", 0.5021, 0.84, 0.5743], ["C", 0.4963, 0.3346, 0.575], ["C", 0.6682, 0.6703, 0.5748], ["C", 0.8337, 0.0018, 0.574], ["C", 0.664, 0.1694, 0.5752], ["C", 0.8344, 0.5017, 0.5752], ["C", 0.0005, 0.834, 0.5759], ["C", 0.999, 0.3353, 0.5744], ["Si", 0.1669, 0.6673, 0.5339], ["Si", 0.3329, 0.0001, 0.5342], ["Si", 0.1668, 0.1668, 0.5335], ["Si", 0.3334, 0.5001, 0.5338], ["Si", 0.5004, 0.8351, 0.5339], ["Si", 0.4989, 0.3333, 0.5342], ["Si", 0.6671, 0.6674, 0.5341], ["Si", 0.8333, 0.0001, 0.5337], ["Si", 0.6657, 0.167, 0.5342], ["Si", 0.8336, 0.5004, 0.5343], ["Si", 0.0, 0.8331, 0.5345], ["Si", 0.9998, 0.3338, 0.5339], ["C", 0.1667, 0.5, 0.5205], ["C", 0.3333, 0.8333, 0.5205], ["C", 0.1667, 1.0, 0.5205], ["C", 0.3333, 0.3333, 0.5205], ["C", 0.5, 0.6667, 0.5205], ["C", 0.5, 0.1667, 0.5205], ["C", 0.6667, 0.5, 0.5205], ["C", 0.8333, 0.8333, 0.5205], ["C", 0.6667, 1.0, 0.5205], ["C", 0.8333, 0.3333, 0.5205], ["C", 0.0, 0.6667, 0.5205], ["C", 0.0, 0.1667, 0.5205], ["Si", 0.1667, 0.5, 0.4798], ["Si", 0.3333, 0.8333, 0.4798], ["Si", 0.1667, 1.0, 0.4798], ["Si", 0.3333, 0.3333, 0.4798], ["Si", 0.5, 0.6667, 0.4798], ["Si", 0.5, 0.1667, 0.4798], ["Si", 0.6667, 0.5, 0.4798], ["Si", 0.8333, 0.8333, 0.4798], ["Si", 0.6667, 1.0, 0.4798], ["Si", 0.8333, 0.3333, 0.4798], ["Si", 0.0, 0.6667, 0.4798], ["Si", 0.0, 0.1667, 0.4798], ["C", 0.1667, 0.6667, 0.4663], ["C", 0.3333, 0.0, 0.4663], ["C", 0.1667, 0.1667, 0.4663], ["C", 0.3333, 0.5, 0.4663], ["C", 0.5, 0.8333, 0.4663], ["C", 0.5, 0.3333, 0.4663], ["C", 0.6667, 0.6667, 0.4663], ["C", 0.8333, 0.0, 0.4663], ["C", 0.6667, 0.1667, 0.4663], ["C", 0.8333, 0.5, 0.4663], ["C", 0.0, 0.8333, 0.4663], ["C", 0.0, 0.3333, 0.4663], ["Si", 0.1667, 0.6667, 0.4258], ["Si", 0.3333, 0.0, 0.4258], ["Si", 0.1667, 0.1667, 0.4258], ["Si", 0.3333, 0.5, 0.4258], ["Si", 0.5, 0.8333, 0.4258], ["Si", 0.5, 0.3333, 0.4258], ["Si", 0.6667, 0.6667, 0.4258], ["Si", 0.8333, 0.0, 0.4258], ["Si", 0.6667, 0.1667, 0.4258], ["Si", 0.8333, 0.5, 0.4258], ["Si", 0.0, 0.8333, 0.4258], ["Si", 0.0, 0.3333, 0.4258], ["C", 1.0, 0.5, 0.4124], ["C", 0.1667, 0.8333, 0.4124], ["C", 0.0, 0.0, 0.4124], ["C", 0.1667, 0.3333, 0.4124], ["C", 0.3333, 0.6667, 0.4124], ["C", 0.3333, 0.1667, 0.4124], ["C", 0.5, 0.5, 0.4124], ["C", 0.6667, 0.8333, 0.4124], ["C", 0.5, 1.0, 0.4124], ["C", 0.6667, 0.3333, 0.4124], ["C", 0.8333, 0.6667, 0.4124], ["C", 0.8333, 0.1667, 0.4124], ["Si", 1.0, 0.5, 0.3718], ["Si", 0.1667, 0.8333, 0.3718], ["Si", 0.0, 0.0, 0.3718], ["Si", 0.1667, 0.3333, 0.3718], ["Si", 0.3333, 0.6667, 0.3718], ["Si", 0.3333, 0.1667, 0.3718], ["Si", 0.5, 0.5, 0.3718], ["Si", 0.6667, 0.8333, 0.3718], ["Si", 0.5, 1.0, 0.3718], ["Si", 0.6667, 0.3333, 0.3718], ["Si", 0.8333, 0.6667, 0.3718], ["Si", 0.8333, 0.1667, 0.3718], ["C", 0.1667, 0.6667, 0.3583], ["C", 0.3333, 0.0, 0.3583], ["C", 0.1667, 0.1667, 0.3583], ["C", 0.3333, 0.5, 0.3583], ["C", 0.5, 0.8333, 0.3583], ["C", 0.5, 0.3333, 0.3583], ["C", 0.6667, 0.6667, 0.3583], ["C", 0.8333, 0.0, 0.3583], ["C", 0.6667, 0.1667, 0.3583], ["C", 0.8333, 0.5, 0.3583], ["C", 0.0, 0.8333, 0.3583], ["C", 0.0, 0.3333, 0.3583], ["H", 0.1667, 0.6667, 0.3353], ["H", 0.3333, 0.0, 0.3353], ["H", 0.1667, 0.1667, 0.3353], ["H", 0.3333, 0.5, 0.3353], ["H", 0.5, 0.8333, 0.3353], ["H", 0.5, 0.3333, 0.3353], ["H", 0.6667, 0.6667, 0.3353], ["H", 0.8333, 0.0, 0.3353], ["H", 0.6667, 0.1667, 0.3353], ["H", 0.8333, 0.5, 0.3353], ["H", 0.0, 0.8333, 0.3353], ["H", 0.0, 0.3333, 0.3353], ["Si", 0.008, 0.5099, 0.9983], ["Si", 0.1696, 0.8352, 0.0007], ["Si", 0.0026, 0.002, 0.0003], ["Si", 0.1688, 0.334, 0.9997], ["Si", 0.3392, 0.6709, 0.0009], ["Si", 0.3341, 0.1681, 0.0009], ["Si", 0.5004, 0.4981, 0.9981], ["Si", 0.6636, 0.8363, 0.9985], ["Si", 0.5007, 0.001, 0.0008], ["Si", 0.6718, 0.3395, 0.9996], ["Si", 0.8338, 0.6693, 0.0005], ["Si", 0.8368, 0.1696, 0.0005], ["C", 0.1714, 0.6704, 0.0138], ["C", 0.3348, 0.0021, 0.0139], ["C", 0.1675, 0.1683, 0.0142], ["C", 0.3358, 0.5003, 0.0125], ["C", 0.5026, 0.8369, 0.0147], ["C", 0.5026, 0.335, 0.0132], ["C", 0.6648, 0.668, 0.0121], ["C", 0.8339, 0.0002, 0.0129], ["C", 0.669, 0.1702, 0.0125], ["C", 0.8386, 0.5044, 0.0132], ["C", 0.0013, 0.8348, 0.0134], ["C", 0.0036, 0.3392, 0.0125], ["Si", 0.1672, 0.6671, 0.0541], ["Si", 0.3335, 0.0001, 0.0542], ["Si", 0.1666, 0.167, 0.0542], ["Si", 0.334, 0.4997, 0.0536], ["Si", 0.5006, 0.8339, 0.0544], ["Si", 0.5006, 0.334, 0.0538], ["Si", 0.6657, 0.6668, 0.0533], ["Si", 0.8331, 0.9996, 0.0537], ["Si", 0.667, 0.1674, 0.0537], ["Si", 0.8346, 0.5007, 0.0538], ["Si", 0.0001, 0.8335, 0.054], ["Si", 0.0009, 0.3349, 0.0535], ["C", 0.1667, 0.5, 0.0674], ["C", 0.3333, 0.8333, 0.0674], ["C", 0.1667, 1.0, 0.0674], ["C", 0.3333, 0.3333, 0.0674], ["C", 0.5, 0.6667, 0.0674], ["C", 0.5, 0.1667, 0.0674], ["C", 0.6667, 0.5, 0.0674], ["C", 0.8333, 0.8333, 0.0674], ["C", 0.6667, 1.0, 0.0674], ["C", 0.8333, 0.3333, 0.0674], ["C", 0.0, 0.6667, 0.0674], ["C", 0.0, 0.1667, 0.0674], ["Si", 0.1667, 0.5, 0.108], ["Si", 0.3333, 0.8333, 0.108], ["Si", 0.1667, 1.0, 0.108], ["Si", 0.3333, 0.3333, 0.108], ["Si", 0.5, 0.6667, 0.108], ["Si", 0.5, 0.1667, 0.108], ["Si", 0.6667, 0.5, 0.108], ["Si", 0.8333, 0.8333, 0.108], ["Si", 0.6667, 1.0, 0.108], ["Si", 0.8333, 0.3333, 0.108], ["Si", 0.0, 0.6667, 0.108], ["Si", 0.0, 0.1667, 0.108], ["C", 0.1667, 0.6667, 0.1216], ["C", 0.3333, 0.0, 0.1216], ["C", 0.1667, 0.1667, 0.1216], ["C", 0.3333, 0.5, 0.1216], ["C", 0.5, 0.8333, 0.1216], ["C", 0.5, 0.3333, 0.1216], ["C", 0.6667, 0.6667, 0.1216], ["C", 0.8333, 0.0, 0.1216], ["C", 0.6667, 0.1667, 0.1216], ["C", 0.8333, 0.5, 0.1216], ["C", 0.0, 0.8333, 0.1216], ["C", 0.0, 0.3333, 0.1216], ["Si", 0.1667, 0.6667, 0.162], ["Si", 0.3333, 0.0, 0.162], ["Si", 0.1667, 0.1667, 0.162], ["Si", 0.3333, 0.5, 0.162], ["Si", 0.5, 0.8333, 0.162], ["Si", 0.5, 0.3333, 0.162], ["Si", 0.6667, 0.6667, 0.162], ["Si", 0.8333, 0.0, 0.162], ["Si", 0.6667, 0.1667, 0.162], ["Si", 0.8333, 0.5, 0.162], ["Si", 0.0, 0.8333, 0.162], ["Si", 0.0, 0.3333, 0.162], ["C", 1.0, 0.5, 0.1754], ["C", 0.1667, 0.8333, 0.1754], ["C", 0.0, 0.0, 0.1754], ["C", 0.1667, 0.3333, 0.1754], ["C", 0.3333, 0.6667, 0.1754], ["C", 0.3333, 0.1667, 0.1754], ["C", 0.5, 0.5, 0.1754], ["C", 0.6667, 0.8333, 0.1754], ["C", 0.5, 1.0, 0.1754], ["C", 0.6667, 0.3333, 0.1754], ["C", 0.8333, 0.6667, 0.1754], ["C", 0.8333, 0.1667, 0.1754], ["Si", 1.0, 0.5, 0.216], ["Si", 0.1667, 0.8333, 0.216], ["Si", 0.0, 0.0, 0.216], ["Si", 0.1667, 0.3333, 0.216], ["Si", 0.3333, 0.6667, 0.216], ["Si", 0.3333, 0.1667, 0.216], ["Si", 0.5, 0.5, 0.216], ["Si", 0.6667, 0.8333, 0.216], ["Si", 0.5, 1.0, 0.216], ["Si", 0.6667, 0.3333, 0.216], ["Si", 0.8333, 0.6667, 0.216], ["Si", 0.8333, 0.1667, 0.216], ["C", 0.1667, 0.6667, 0.2296], ["C", 0.3333, 0.0, 0.2296], ["C", 0.1667, 0.1667, 0.2296], ["C", 0.3333, 0.5, 0.2296], ["C", 0.5, 0.8333, 0.2296], ["C", 0.5, 0.3333, 0.2296], ["C", 0.6667, 0.6667, 0.2296], ["C", 0.8333, 0.0, 0.2296], ["C", 0.6667, 0.1667, 0.2296], ["C", 0.8333, 0.5, 0.2296], ["C", 0.0, 0.8333, 0.2296], ["C", 0.0, 0.3333, 0.2296], ["H", 0.1667, 0.6667, 0.2525], ["H", 0.3333, 0.0, 0.2525], ["H", 0.1667, 0.1667, 0.2525], ["H", 0.3333, 0.5, 0.2525], ["H", 0.5, 0.8333, 0.2525], ["H", 0.5, 0.3333, 0.2525], ["H", 0.6667, 0.6667, 0.2525], ["H", 0.8333, 0.0, 0.2525], ["H", 0.6667, 0.1667, 0.2525], ["H", 0.8333, 0.5, 0.2525], ["H", 0.0, 0.8333, 0.2525], ["H", 0.0, 0.3333, 0.2525], ["O", 0.2869, 0.3385, 0.6701], ["O", 0.565, 0.335, 0.8075], ["O", 0.0004, 0.5956, 0.7483], ["Nb", 0.5094, 0.6986, 0.6531], ["O", 0.0117, 0.3237, 0.7625], ["O", 0.1553, 0.1709, 0.9216], ["Nb", 0.9145, 0.3933, 0.8865], ["O", 0.3407, 0.6355, 0.6717], ["O", 0.6622, 0.8469, 0.623], ["O", 0.6417, 0.8415, 0.9636], ["O", 0.0017, 0.3141, 0.9137], ["O", 0.8638, 0.003, 0.9173], ["O", 0.3074, 0.1523, 0.6239], ["O", 0.8231, 0.6622, 0.9651], ["O", 0.5566, 0.7806, 0.9072], ["Nb", 0.5337, 0.1655, 0.8983], ["Nb", 0.85, 0.0921, 0.8367], ["O", 0.7876, 0.9159, 0.8584], ["O", 0.7101, 0.4341, 0.6809], ["O", 0.1787, 0.0495, 0.673], ["O", 0.1518, 0.2102, 0.723], ["Nb", 0.1313, 0.1737, 0.6501], ["Nb", 0.7419, 0.8385, 0.8974], ["O", 0.3754, 0.5144, 0.7263], ["O", 0.9537, 0.1121, 0.6711], ["O", 0.4947, 0.9898, 0.9656], ["O", 0.9802, 0.986, 0.7491], ["O", 0.0266, 0.5188, 0.6232], ["O", 0.2762, 0.8567, 0.6757], ["Nb", 0.6934, 0.2973, 0.8266], ["Hf", 0.0776, 0.181, 0.7674], ["O", 0.7463, 0.6769, 0.9087], ["O", 0.9769, 0.7926, 0.7039], ["Hf", 0.1293, 0.7281, 0.7161], ["O", 0.4829, 0.0128, 0.6247], ["Hf", 0.1707, 0.9982, 0.9386], ["O", 0.9363, 0.2544, 0.8596], ["O", 0.8712, 0.5196, 0.9178], ["Nb", 0.3474, 0.0256, 0.6535], ["O", 0.2904, 0.7613, 0.9227], ["Nb", 0.6482, 0.2638, 0.7085], ["O", 0.0111, 0.0214, 0.6221], ["Nb", 0.4618, 0.9325, 0.7517], ["Nb", 0.0768, 0.9812, 0.7154], ["O", 0.5608, 0.0719, 0.7218], ["O", 0.1686, 0.8401, 0.9654], ["Nb", 0.7191, 0.5156, 0.9368], ["O", 0.542, 0.1828, 0.8591], ["O", 0.8551, 0.1731, 0.9656], ["Nb", 0.6757, 0.5078, 0.6484], ["O", 0.3072, 0.761, 0.737], ["O", 0.2817, 0.2517, 0.7756], ["Hf", 0.1803, 0.6607, 0.6505], ["Nb", 0.3611, 0.3345, 0.9315], ["O", 0.7241, 0.1779, 0.6751], ["O", 0.032, 0.5414, 0.9634], ["O", 0.0629, 0.8163, 0.9155], ["O", 0.5843, 0.8995, 0.7693], ["O", 0.4234, 0.0568, 0.7761], ["O", 0.8441, 0.327, 0.718], ["Nb", 0.7621, 0.057, 0.657], ["O", 0.8241, 0.6523, 0.6249], ["O", 0.0145, 0.0089, 0.9649], ["O", 0.6983, 0.1127, 0.8234], ["O", 0.1681, 0.3219, 0.9642], ["O", 0.4793, 0.165, 0.6756], ["O", 0.3514, 0.6771, 0.6215], ["O", 0.6002, 0.6072, 0.6717], ["O", 0.8157, 0.4286, 0.8549], ["O", 0.5211, 0.9964, 0.9099], ["O", 0.5136, 0.5214, 0.6234], ["O", 0.738, 0.2633, 0.9047], ["O", 0.4989, 0.4797, 0.9624], ["O", 0.6847, 0.3653, 0.9647], ["Nb", 0.3364, 0.3553, 0.7099], ["O", 0.3453, 0.1202, 0.9126], ["Nb", 0.8915, 0.4027, 0.7563], ["O", 0.0848, 0.5707, 0.8924], ["O", 0.8222, 0.1584, 0.6216], ["O", 0.6514, 0.3547, 0.623], ["Hf", 0.4655, 0.2521, 0.7694], ["Nb", 0.9947, 0.184, 0.9387], ["O", 0.1588, 0.3172, 0.6216], ["O", 0.0675, 0.5876, 0.6851], ["O", 0.4675, 0.2919, 0.7241], ["Nb", 0.094, 0.6686, 0.9288], ["O", 0.5523, 0.37, 0.915], ["O", 0.6125, 0.8785, 0.6733], ["O", 0.3451, 0.4558, 0.9105], ["O", 0.3242, 0.1624, 0.966], ["Nb", 0.4808, 0.8405, 0.9401], ["O", 0.2213, 0.9592, 0.729], ["O", 0.3568, 0.6845, 0.9664], ["O", 0.8335, 0.3754, 0.7974], ["O", 0.1825, 0.8297, 0.6241], ["O", 0.9725, 0.1135, 0.8074], ["O", 0.6764, 0.3351, 0.7509]]}, "structure_after_r2scan": {"lattice_angstrom": [[9.228, 5.328, 0.0], [-9.228, 5.328, 0.0], [0.0, 0.0, 46.617]], "sites_fractional": [["Si", 0.0028, 0.5002, 0.5887], ["Si", 0.1671, 0.8302, 0.5888], ["Si", 0.9978, 0.999, 0.5873], ["Si", 0.1626, 0.3289, 0.5866], ["Si", 0.3359, 0.6668, 0.5867], ["Si", 0.3257, 0.1625, 0.588], ["Si", 0.499, 0.5008, 0.5877], ["Si", 0.6649, 0.8347, 0.588], ["Si", 0.4946, 0.9999, 0.5889], ["Si", 0.6623, 0.3322, 0.5876], ["Si", 0.8304, 0.663, 0.5893], ["Si", 0.8302, 0.163, 0.5874], ["C", 0.1678, 0.666, 0.5742], ["C", 0.3299, 0.9988, 0.5745], ["C", 0.164, 0.1642, 0.5732], ["C", 0.3318, 0.4978, 0.5744], ["C", 0.4998, 0.8359, 0.5744], ["C", 0.4951, 0.3313, 0.575], ["C", 0.6666, 0.6673, 0.5749], ["C", 0.8313, 0.9979, 0.5739], ["C", 0.6633, 0.1656, 0.5753], ["C", 0.8326, 0.4984, 0.5754], ["C", 0.9981, 0.8297, 0.5761], ["C", 0.9967, 0.3315, 0.5746], ["Si", 0.167, 0.6668, 0.5339], ["Si", 0.3326, 0.9996, 0.5341], ["Si", 0.1663, 0.1661, 0.5335], ["Si", 0.3331, 0.4994, 0.5338], ["Si", 0.5001, 0.8344, 0.534], ["Si", 0.4986, 0.3327, 0.5341], ["Si", 0.6671, 0.6671, 0.5342], ["Si", 0.8329, 0.9994, 0.5338], ["Si", 0.6658, 0.1663, 0.5342], ["Si", 0.8334, 0.4999, 0.5344], ["Si", 0.9995, 0.8322, 0.5345], ["Si", 0.9992, 0.333, 0.534], ["C", 0.1667, 0.5, 0.5205], ["C", 0.3333, 0.8333, 0.5205], ["C", 0.1667, 1.0, 0.5205], ["C", 0.3333, 0.3333, 0.5205], ["C", 0.5, 0.6667, 0.5205], ["C", 0.5, 0.1667, 0.5205], ["C", 0.6667, 0.5, 0.5205], ["C", 0.8333, 0.8333, 0.5205], ["C", 0.6667, 1.0, 0.5205], ["C", 0.8333, 0.3333, 0.5205], ["C", 0.0, 0.6667, 0.5205], ["C", 0.0, 0.1667, 0.5205], ["Si", 0.1667, 0.5, 0.4798], ["Si", 0.3333, 0.8333, 0.4798], ["Si", 0.1667, 1.0, 0.4798], ["Si", 0.3333, 0.3333, 0.4798], ["Si", 0.5, 0.6667, 0.4798], ["Si", 0.5, 0.1667, 0.4798], ["Si", 0.6667, 0.5, 0.4798], ["Si", 0.8333, 0.8333, 0.4798], ["Si", 0.6667, 1.0, 0.4798], ["Si", 0.8333, 0.3333, 0.4798], ["Si", 0.0, 0.6667, 0.4798], ["Si", 0.0, 0.1667, 0.4798], ["C", 0.1667, 0.6667, 0.4663], ["C", 0.3333, 0.0, 0.4663], ["C", 0.1667, 0.1667, 0.4663], ["C", 0.3333, 0.5, 0.4663], ["C", 0.5, 0.8333, 0.4663], ["C", 0.5, 0.3333, 0.4663], ["C", 0.6667, 0.6667, 0.4663], ["C", 0.8333, 0.0, 0.4663], ["C", 0.6667, 0.1667, 0.4663], ["C", 0.8333, 0.5, 0.4663], ["C", 0.0, 0.8333, 0.4663], ["C", 0.0, 0.3333, 0.4663], ["Si", 0.1667, 0.6667, 0.4258], ["Si", 0.3333, 0.0, 0.4258], ["Si", 0.1667, 0.1667, 0.4258], ["Si", 0.3333, 0.5, 0.4258], ["Si", 0.5, 0.8333, 0.4258], ["Si", 0.5, 0.3333, 0.4258], ["Si", 0.6667, 0.6667, 0.4258], ["Si", 0.8333, 0.0, 0.4258], ["Si", 0.6667, 0.1667, 0.4258], ["Si", 0.8333, 0.5, 0.4258], ["Si", 0.0, 0.8333, 0.4258], ["Si", 0.0, 0.3333, 0.4258], ["C", 1.0, 0.5, 0.4124], ["C", 0.1667, 0.8333, 0.4124], ["C", 0.0, 0.0, 0.4124], ["C", 0.1667, 0.3333, 0.4124], ["C", 0.3333, 0.6667, 0.4124], ["C", 0.3333, 0.1667, 0.4124], ["C", 0.5, 0.5, 0.4124], ["C", 0.6667, 0.8333, 0.4124], ["C", 0.5, 1.0, 0.4124], ["C", 0.6667, 0.3333, 0.4124], ["C", 0.8333, 0.6667, 0.4124], ["C", 0.8333, 0.1667, 0.4124], ["Si", 1.0, 0.5, 0.3718], ["Si", 0.1667, 0.8333, 0.3718], ["Si", 0.0, 0.0, 0.3718], ["Si", 0.1667, 0.3333, 0.3718], ["Si", 0.3333, 0.6667, 0.3718], ["Si", 0.3333, 0.1667, 0.3718], ["Si", 0.5, 0.5, 0.3718], ["Si", 0.6667, 0.8333, 0.3718], ["Si", 0.5, 1.0, 0.3718], ["Si", 0.6667, 0.3333, 0.3718], ["Si", 0.8333, 0.6667, 0.3718], ["Si", 0.8333, 0.1667, 0.3718], ["C", 0.1667, 0.6667, 0.3583], ["C", 0.3333, 0.0, 0.3583], ["C", 0.1667, 0.1667, 0.3583], ["C", 0.3333, 0.5, 0.3583], ["C", 0.5, 0.8333, 0.3583], ["C", 0.5, 0.3333, 0.3583], ["C", 0.6667, 0.6667, 0.3583], ["C", 0.8333, 0.0, 0.3583], ["C", 0.6667, 0.1667, 0.3583], ["C", 0.8333, 0.5, 0.3583], ["C", 0.0, 0.8333, 0.3583], ["C", 0.0, 0.3333, 0.3583], ["H", 0.1667, 0.6667, 0.3353], ["H", 0.3333, 0.0, 0.3353], ["H", 0.1667, 0.1667, 0.3353], ["H", 0.3333, 0.5, 0.3353], ["H", 0.5, 0.8333, 0.3353], ["H", 0.5, 0.3333, 0.3353], ["H", 0.6667, 0.6667, 0.3353], ["H", 0.8333, 0.0, 0.3353], ["H", 0.6667, 0.1667, 0.3353], ["H", 0.8333, 0.5, 0.3353], ["H", 0.0, 0.8333, 0.3353], ["H", 0.0, 0.3333, 0.3353], ["Si", 0.0073, 0.5081, 0.9985], ["Si", 0.1691, 0.8336, 0.0008], ["Si", 0.0024, 0.0004, 0.0003], ["Si", 0.1675, 0.3323, 0.9998], ["Si", 0.3385, 0.669, 0.0009], ["Si", 0.3336, 0.1665, 0.001], ["Si", 0.4999, 0.496, 0.998], ["Si", 0.6632, 0.8349, 0.9988], ["Si", 0.4996, 0.999, 0.0009], ["Si", 0.671, 0.3373, 0.9998], ["Si", 0.833, 0.6672, 0.0004], ["Si", 0.8362, 0.1678, 0.0005], ["C", 0.1712, 0.669, 0.0137], ["C", 0.3342, 0.0007, 0.0139], ["C", 0.1672, 0.1672, 0.0142], ["C", 0.3351, 0.4987, 0.0124], ["C", 0.5017, 0.8352, 0.0148], ["C", 0.5021, 0.3334, 0.0132], ["C", 0.6645, 0.6666, 0.0119], ["C", 0.8337, 0.9989, 0.0128], ["C", 0.6684, 0.1682, 0.0125], ["C", 0.8378, 0.5027, 0.0132], ["C", 0.0006, 0.8331, 0.0133], ["C", 0.0025, 0.3375, 0.0125], ["Si", 0.1673, 0.6669, 0.054], ["Si", 0.3334, 0.9998, 0.0542], ["Si", 0.1666, 0.1668, 0.0542], ["Si", 0.3338, 0.4994, 0.0535], ["Si", 0.5004, 0.8337, 0.0544], ["Si", 0.5004, 0.3336, 0.0538], ["Si", 0.6655, 0.6664, 0.0533], ["Si", 0.833, 0.9992, 0.0537], ["Si", 0.6669, 0.167, 0.0537], ["Si", 0.8344, 0.5004, 0.0538], ["Si", 0.9999, 0.8332, 0.054], ["Si", 0.0006, 0.3346, 0.0536], ["C", 0.1667, 0.5, 0.0674], ["C", 0.3333, 0.8333, 0.0674], ["C", 0.1667, 1.0, 0.0674], ["C", 0.3333, 0.3333, 0.0674], ["C", 0.5, 0.6667, 0.0674], ["C", 0.5, 0.1667, 0.0674], ["C", 0.6667, 0.5, 0.0674], ["C", 0.8333, 0.8333, 0.0674], ["C", 0.6667, 1.0, 0.0674], ["C", 0.8333, 0.3333, 0.0674], ["C", 0.0, 0.6667, 0.0674], ["C", 0.0, 0.1667, 0.0674], ["Si", 0.1667, 0.5, 0.108], ["Si", 0.3333, 0.8333, 0.108], ["Si", 0.1667, 1.0, 0.108], ["Si", 0.3333, 0.3333, 0.108], ["Si", 0.5, 0.6667, 0.108], ["Si", 0.5, 0.1667, 0.108], ["Si", 0.6667, 0.5, 0.108], ["Si", 0.8333, 0.8333, 0.108], ["Si", 0.6667, 1.0, 0.108], ["Si", 0.8333, 0.3333, 0.108], ["Si", 0.0, 0.6667, 0.108], ["Si", 0.0, 0.1667, 0.108], ["C", 0.1667, 0.6667, 0.1216], ["C", 0.3333, 0.0, 0.1216], ["C", 0.1667, 0.1667, 0.1216], ["C", 0.3333, 0.5, 0.1216], ["C", 0.5, 0.8333, 0.1216], ["C", 0.5, 0.3333, 0.1216], ["C", 0.6667, 0.6667, 0.1216], ["C", 0.8333, 0.0, 0.1216], ["C", 0.6667, 0.1667, 0.1216], ["C", 0.8333, 0.5, 0.1216], ["C", 0.0, 0.8333, 0.1216], ["C", 0.0, 0.3333, 0.1216], ["Si", 0.1667, 0.6667, 0.162], ["Si", 0.3333, 0.0, 0.162], ["Si", 0.1667, 0.1667, 0.162], ["Si", 0.3333, 0.5, 0.162], ["Si", 0.5, 0.8333, 0.162], ["Si", 0.5, 0.3333, 0.162], ["Si", 0.6667, 0.6667, 0.162], ["Si", 0.8333, 0.0, 0.162], ["Si", 0.6667, 0.1667, 0.162], ["Si", 0.8333, 0.5, 0.162], ["Si", 0.0, 0.8333, 0.162], ["Si", 0.0, 0.3333, 0.162], ["C", 1.0, 0.5, 0.1754], ["C", 0.1667, 0.8333, 0.1754], ["C", 0.0, 0.0, 0.1754], ["C", 0.1667, 0.3333, 0.1754], ["C", 0.3333, 0.6667, 0.1754], ["C", 0.3333, 0.1667, 0.1754], ["C", 0.5, 0.5, 0.1754], ["C", 0.6667, 0.8333, 0.1754], ["C", 0.5, 1.0, 0.1754], ["C", 0.6667, 0.3333, 0.1754], ["C", 0.8333, 0.6667, 0.1754], ["C", 0.8333, 0.1667, 0.1754], ["Si", 1.0, 0.5, 0.216], ["Si", 0.1667, 0.8333, 0.216], ["Si", 0.0, 0.0, 0.216], ["Si", 0.1667, 0.3333, 0.216], ["Si", 0.3333, 0.6667, 0.216], ["Si", 0.3333, 0.1667, 0.216], ["Si", 0.5, 0.5, 0.216], ["Si", 0.6667, 0.8333, 0.216], ["Si", 0.5, 1.0, 0.216], ["Si", 0.6667, 0.3333, 0.216], ["Si", 0.8333, 0.6667, 0.216], ["Si", 0.8333, 0.1667, 0.216], ["C", 0.1667, 0.6667, 0.2296], ["C", 0.3333, 0.0, 0.2296], ["C", 0.1667, 0.1667, 0.2296], ["C", 0.3333, 0.5, 0.2296], ["C", 0.5, 0.8333, 0.2296], ["C", 0.5, 0.3333, 0.2296], ["C", 0.6667, 0.6667, 0.2296], ["C", 0.8333, 0.0, 0.2296], ["C", 0.6667, 0.1667, 0.2296], ["C", 0.8333, 0.5, 0.2296], ["C", 0.0, 0.8333, 0.2296], ["C", 0.0, 0.3333, 0.2296], ["H", 0.1667, 0.6667, 0.2525], ["H", 0.3333, 0.0, 0.2525], ["H", 0.1667, 0.1667, 0.2525], ["H", 0.3333, 0.5, 0.2525], ["H", 0.5, 0.8333, 0.2525], ["H", 0.5, 0.3333, 0.2525], ["H", 0.6667, 0.6667, 0.2525], ["H", 0.8333, 0.0, 0.2525], ["H", 0.6667, 0.1667, 0.2525], ["H", 0.8333, 0.5, 0.2525], ["H", 0.0, 0.8333, 0.2525], ["H", 0.0, 0.3333, 0.2525], ["O", 0.2704, 0.3292, 0.6698], ["O", 0.5722, 0.3198, 0.8057], ["O", 0.986, 0.5777, 0.7464], ["Nb", 0.5038, 0.6728, 0.6536], ["O", 0.0237, 0.3182, 0.7598], ["O", 0.1559, 0.1682, 0.9218], ["Nb", 0.9154, 0.3891, 0.8854], ["O", 0.3405, 0.6267, 0.6723], ["O", 0.6579, 0.838, 0.6234], ["O", 0.6413, 0.8408, 0.9638], ["O", 0.9978, 0.307, 0.9133], ["O", 0.8654, 0.9962, 0.9177], ["O", 0.3027, 0.1465, 0.6236], ["O", 0.8238, 0.658, 0.965], ["O", 0.562, 0.785, 0.907], ["Nb", 0.5326, 0.1614, 0.8973], ["Nb", 0.8588, 0.086, 0.8357], ["O", 0.7952, 0.9122, 0.8584], ["O", 0.7198, 0.4207, 0.6801], ["O", 0.1802, 0.0416, 0.6721], ["O", 0.1813, 0.2085, 0.7226], ["Nb", 0.1296, 0.1656, 0.6491], ["Nb", 0.7447, 0.8339, 0.897], ["O", 0.383, 0.5053, 0.7273], ["O", 0.9535, 0.0944, 0.6721], ["O", 0.4921, 0.9862, 0.9657], ["O", 0.9797, 0.987, 0.7465], ["O", 0.0248, 0.5146, 0.6232], ["O", 0.2783, 0.8508, 0.6751], ["Nb", 0.6988, 0.283, 0.8253], ["Hf", 0.0897, 0.1768, 0.7659], ["O", 0.7402, 0.6681, 0.9092], ["O", 0.974, 0.7881, 0.7023], ["Hf", 0.1168, 0.7158, 0.7154], ["O", 0.4782, 0.0051, 0.6242], ["Hf", 0.1712, 0.9949, 0.9386], ["O", 0.9398, 0.2489, 0.8586], ["O", 0.8712, 0.5138, 0.918], ["Nb", 0.3459, 0.0179, 0.6526], ["O", 0.2892, 0.7565, 0.9226], ["Nb", 0.6456, 0.2407, 0.7071], ["O", 0.0021, 0.0104, 0.622], ["Nb", 0.4504, 0.9101, 0.7506], ["Nb", 0.0795, 0.9785, 0.7135], ["O", 0.5506, 0.0501, 0.7206], ["O", 0.1684, 0.8378, 0.9655], ["Nb", 0.719, 0.5104, 0.937], ["O", 0.5435, 0.1751, 0.8581], ["O", 0.8537, 0.1697, 0.9655], ["Nb", 0.6724, 0.489, 0.6485], ["O", 0.2912, 0.7411, 0.7367], ["O", 0.2881, 0.2364, 0.7769], ["Hf", 0.1806, 0.6553, 0.6499], ["Nb", 0.3619, 0.329, 0.9312], ["O", 0.7089, 0.1365, 0.6749], ["O", 0.031, 0.5379, 0.9635], ["O", 0.0592, 0.8109, 0.9158], ["O", 0.5694, 0.8704, 0.7674], ["O", 0.4215, 0.0378, 0.7758], ["O", 0.8438, 0.3042, 0.716], ["Nb", 0.7633, 0.0287, 0.6561], ["O", 0.8156, 0.6426, 0.6256], ["O", 0.0149, 0.007, 0.9649], ["O", 0.6998, 0.0962, 0.8233], ["O", 0.1635, 0.3191, 0.9643], ["O", 0.48, 0.161, 0.6745], ["O", 0.3505, 0.6691, 0.6219], ["O", 0.5592, 0.5468, 0.6741], ["O", 0.8196, 0.4217, 0.8532], ["O", 0.5201, 0.995, 0.9104], ["O", 0.5132, 0.515, 0.6232], ["O", 0.7373, 0.2607, 0.9032], ["O", 0.4988, 0.4761, 0.9622], ["O", 0.6836, 0.3602, 0.9648], ["Nb", 0.3608, 0.3624, 0.7072], ["O", 0.3435, 0.1166, 0.912], ["Nb", 0.8919, 0.3837, 0.7542], ["O", 0.0834, 0.5659, 0.8921], ["O", 0.82, 0.1455, 0.6223], ["O", 0.6475, 0.3412, 0.623], ["Hf", 0.4665, 0.2331, 0.7684], ["Nb", 0.9938, 0.18, 0.939], ["O", 0.1538, 0.3095, 0.6213], ["O", 0.0658, 0.5793, 0.6843], ["O", 0.4801, 0.2869, 0.7233], ["Nb", 0.0929, 0.6649, 0.929], ["O", 0.5527, 0.3637, 0.9148], ["O", 0.629, 0.844, 0.6744], ["O", 0.3449, 0.4502, 0.9104], ["O", 0.3237, 0.1597, 0.9659], ["Nb", 0.4811, 0.8385, 0.9405], ["O", 0.217, 0.9481, 0.7286], ["O", 0.3573, 0.6808, 0.9662], ["O", 0.8376, 0.3531, 0.7959], ["O", 0.1815, 0.8259, 0.624], ["O", 0.9794, 0.1096, 0.8059], ["O", 0.6783, 0.3073, 0.7502]]}, "definitions": "The barrier for holes is the channel's valence edge less the insulator's, and that for electrons is the insulator's conduction edge less the channel's. By our own rule, the glass's valence edge passes over one filled level for every 20 anions, which in oxides usually puts it 0.2 to 0.7 eV under the highest, and with nitrogen can put it further. Its conduction edge passes over up to as many empty levels that are spread over fewer than ten atoms.", "run_times": ["r²SCAN and HSE06 on the channel's crystal (8 atoms): 8 s on 16 vCPUs (Intel Xeon).", "melt, quench and vibrations of the glass with PET-MAD, 6 runs (102 atoms): 2,470 to 2,648 s each on 4 vCPUs (AMD EPYC).", "r²SCAN relaxation of the glass in the DFT code, 6 runs (102 atoms): 309 to 752 s each on 16 vCPUs (AMD EPYC, Intel Xeon).", "levels of the glass in the DFT code, once with HSE06 and twice with dielectric-dependent PBE0, 6 runs (102 atoms): 361 to 757 s each on 16 vCPUs (AMD EPYC, Intel Xeon).", "melt and quench of the insulator on the channel with PET-MAD, 10 runs (265 atoms): 871 to 1,780 s each on 16 vCPUs (AMD EPYC, Intel Xeon).", "r²SCAN relaxation of the stack in the DFT code, 10 runs (361 atoms): 284 to 570 s each on 16 vCPUs (Intel Xeon)."]}